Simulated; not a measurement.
{"material": "amorphous SiO₂/largely crystalline HfO₂ with an oxide layer of 50% Gd and 50% Ta", "family": "dipole layers between amorphous silica and largely crystalline hafnia", "design": {"dopant": "Gd", "codopant": "Ta", "share": 50}, "added_cations_1e14_per_cm2": {"Gd": 3.63, "Ta": 3.63}, "method": "Learned potentials made this structure. NEP89 quenched the two films, and PET-MAD relaxed them, and then, with every mass set to 25 u, melted the middle of the stack at 5000 K, held it at 3200 K for 4.5 ps, cooled it to 1400 K in 9 ps and then to 100 K, and relaxed it. r²SCAN in VASP at 420 eV (PAW, Γ point, dipole correction) then relaxed it for up to 12 steps, towards 0.12 eV/Å. Atoms tagged 0 stayed where the potentials put them, and those tagged 2 moved as one body. A threshold shift is the vacuum step of a blank, which is the same stack with a layer of HfO₂, less this stack's. The learned potential is poor for open 4f shells, so it melted Y in place of Gd, and only the DFT relaxation tells the two apart. There Gd is trivalent, with its 4f electrons held in the core, so their levels are left out of the gap. Our DFT code has no PAW file of Eu, Gd or Yb with 4f in the core, so VASP calculated these cells. The undoped ones are our DFT code's.", "check_against_measurements": "This method missed its check: for six elements, differences between mean shifts were 0.32 V off, where 0.25 was allowed and predicting no change gives 0.44. That supports a large change's direction, and not its size. The other quantities are unchecked. Measured with Gd alone, in other stacks: about −0.35 V from a cap of unknown dose, though +0.11 V without the gate's silicon overlayer (Caraveo-Frescas et al., Applied Physics Letters, 2012).", "limits": "There is no silicon channel, gate metal or fixed charge, and the layer was put at the interface by hand. The potentials have no explicit long-range electrostatics. PET-MAD's energies favour large dipoles more than r²SCAN's do, so it probably exaggerates differences between layers. The slab's free faces can set its gap. The melt's height is fixed by an assumed volume for each oxide, which the added thickness mostly repeats.", "note": "This is one small glass. Its step scatters from glass to glass by 0.6 to 1.2 V, depending on the layer, so only the mean of many is a prediction. A state's shares are of its weight inside VASP's PAW spheres, and another division would give other shares.", "zero_of_the_shifts": "The blank only adds HfO₂ to HfO₂, which should shift nothing, yet its vacuum step lies 0.26 ± 0.05 V from that of the stack with no layer, for an unknown cause. So the zero of these shifts is unsure by about that much, and those from the blank were mostly more negative than the measured ones. This layer's mean shift is negative from the blank and positive from the stack with no layer, so the calculation doesn't show which way it moves a threshold.", "threshold_shift_of_all_cells_V": {"mean": -0.164, "standard_error": 0.07, "cells": 128, "mean_from_the_stack_with_no_layer": 0.1}, "r2SCAN": {"vacuum_step_hafnia_less_silica_eV": -1.683, "slab_gap_eV": 4.153, "highest_filled_state_shares": {"O": 0.92, "Si": 0.0, "Hf": 0.07, "Ta": 0.01, "Gd": 0.0}, "lowest_empty_state_shares": {"O": 0.19, "Si": 0.0, "Hf": 0.49, "Ta": 0.28, "Gd": 0.04}, "threshold_shift_V": 0.656, "largest_force_left_eV_per_angstrom": 0.139, "dopants": {"Gd": {"effective_coordination_number": 5.15, "oxygen_bond_angstrom": 2.275, "share_of_its_oxygens_on_Si": 0.44, "share_of_its_oxygens_on_Hf": 0.56}, "Ta": {"effective_coordination_number": 4.99, "oxygen_bond_angstrom": 1.953, "share_of_its_oxygens_on_Si": 0.26, "share_of_its_oxygens_on_Hf": 0.78}}, "Si_O_Si_bridges": 41, "oxygens_on_one_Si": 14, "O_O_bonds": 0}, "structure_from_the_learned_potentials": {"cell_angstrom": [10.5, 10.5, 29.0], "elements": "O Si O Si O O O O O O Si O Si O O O O Si O Si O O O Si O O Si O O O O Si Si Si O O Si O Si O O O O O O O Si Si Si O Si O Si Si O Si O O O O Si O Si Si O O O O O O Si O O Hf O O O O O O O Hf O O Hf O O Hf Hf Hf Hf O O O O O Hf O O O O O Hf O Hf Hf Hf O Hf O Hf Hf O O O Hf O Hf Hf O O O O Hf O O O O O O Hf O O Hf O O Hf O O Hf Hf O O O O O Ta O Gd O O O O Ta O Gd O O O O O O Ta O O Ta Gd Gd", "tags": "100011000101101101011011100110011111000111001110001001111000010000000100112112122211122211122211212112212121122112112112212212222112221121122211111111111111111111111111", "positions_angstrom": [[1.612, 3.609, 9.913], [8.499, 0.38, 6.389], [6.005, 5.307, 7.981], [9.253, 5.872, 6.924], [5.636, 1.926, 12.122], [6.928, 3.67, 9.88], [2.183, 1.842, 8.17], [8.112, 10.235, 7.832], [0.698, 2.908, 6.249], [6.345, 8.941, 9.2], [9.8, 2.844, 7.096], [0.295, 10.308, 12.882], [1.032, 2.166, 9.322], [5.594, 0.103, 7.363], [7.308, 1.959, 14.243], [9.228, 1.808, 12.327], [1.512, 9.627, 7.838], [6.697, 8.576, 10.725], [10.091, 1.973, 8.433], [9.152, 6.85, 9.838], [4.284, 4.043, 9.591], [7.318, 10.379, 5.377], [6.358, 0.97, 9.718], [3.038, 4.042, 10.625], [4.262, 10.401, 11.087], [7.854, 5.862, 6.092], [1.434, 7.113, 6.075], [3.021, 8.173, 12.317], [2.911, 8.463, 9.781], [1.994, 0.681, 5.809], [9.397, 4.352, 7.463], [0.754, 1.047, 16.474], [0.272, 1.3, 12.269], [8.302, 2.74, 13.287], [0.693, 8.749, 16.003], [5.227, 7.981, 11.204], [5.011, 2.874, 6.174], [5.503, 6.865, 5.874], [4.252, 7.87, 5.882], [0.104, 7.265, 10.311], [5.294, 10.334, 15.68], [0.822, 1.318, 10.72], [9.069, 6.907, 8.188], [4.816, 9.271, 5.166], [8.086, 7.808, 10.677], [2.945, 5.509, 11.321], [4.495, 2.782, 12.976], [2.5, 8.381, 8.23], [2.096, 2.129, 6.565], [8.59, 2.023, 6.367], [3.797, 8.846, 11.086], [5.71, 4.23, 5.593], [5.738, 3.947, 8.858], [7.416, 4.716, 11.037], [4.83, 4.232, 13.676], [5.752, 0.621, 11.196], [8.776, 5.375, 10.426], [1.685, 7.072, 7.694], [0.053, 6.23, 5.956], [9.991, 10.393, 6.083], [1.025, 9.971, 6.308], [3.349, 2.999, 11.839], [6.66, 10.376, 8.544], [6.28, 5.552, 6.38], [3.852, 8.416, 7.348], [5.303, 1.534, 5.292], [3.381, 3.003, 6.14], [5.571, 2.79, 7.719], [1.128, 8.597, 5.48], [7.742, 3.913, 12.382], [5.718, 0.02, 5.74], [2.946, 6.941, 5.389], [1.01, 2.66, 16.407], [10.104, 1.12, 19.763], [6.617, 8.963, 22.014], [7.244, 0.01, 17.838], [8.105, 9.226, 15.095], [6.615, 3.716, 22.016], [3.351, 5.062, 17.985], [8.368, 3.39, 23.826], [8.367, 8.641, 23.827], [4.865, 4.83, 22.309], [1.494, 7.63, 19.596], [1.344, 0.181, 20.243], [10.064, 6.482, 19.711], [10.116, 8.964, 22.011], [1.374, 0.948, 23.774], [8.366, 10.079, 22.301], [1.429, 6.802, 15.303], [3.197, 6.36, 19.628], [6.43, 6.355, 19.661], [10.119, 0.989, 21.82], [4.868, 0.948, 23.773], [3.113, 3.717, 22.016], [2.264, 0.542, 16.046], [4.807, 7.437, 19.402], [4.868, 10.078, 22.302], [4.978, 10.248, 20.197], [1.364, 3.388, 23.834], [1.047, 2.324, 13.35], [2.367, 7.326, 17.131], [6.616, 6.24, 21.824], [3.116, 7.494, 23.406], [8.459, 10.261, 20.106], [3.116, 2.241, 23.401], [1.262, 4.075, 18.134], [10.117, 2.243, 23.402], [6.606, 2.568, 18.1], [10.018, 9.369, 14.459], [1.362, 8.641, 23.828], [1.366, 4.828, 22.309], [6.38, 8.606, 15.805], [2.851, 9.776, 18.385], [3.119, 0.994, 21.814], [8.23, 2.265, 19.884], [8.206, 8.9, 18.565], [4.862, 3.388, 23.83], [6.491, 1.076, 19.606], [3.3, 0.835, 19.665], [10.119, 3.713, 22.015], [8.359, 0.951, 23.771], [1.355, 5.128, 20.006], [1.372, 6.2, 23.778], [1.365, 10.08, 22.301], [4.926, 2.283, 20.132], [3.121, 6.244, 21.822], [3.115, 8.968, 22.019], [10.116, 6.24, 21.824], [8.368, 6.2, 23.78], [6.856, 7.799, 17.55], [4.667, 3.425, 18.527], [6.614, 0.99, 21.815], [4.868, 8.638, 23.827], [6.617, 7.492, 23.406], [10.432, 2.906, 19.067], [8.4, 5.024, 20.199], [10.117, 7.496, 23.403], [6.635, 4.972, 18.21], [4.488, 1.2, 17.891], [6.614, 2.243, 23.399], [8.368, 4.83, 22.306], [4.866, 6.197, 23.784], [4.44, 3.153, 16.372], [1.008, 5.171, 13.588], [5.726, 7.024, 14.872], [4.807, 4.977, 20.164], [8.265, 3.748, 18.604], [0.292, 0.317, 17.875], [4.553, 5.287, 15.747], [10.014, 0.729, 15.476], [8.843, 3.085, 16.979], [0.228, 7.604, 13.814], [3.984, 1.802, 14.17], [1.438, 8.732, 17.948], [8.137, 7.492, 19.95], [7.785, 1.42, 16.214], [6.253, 5.717, 11.417], [9.894, 5.239, 18.197], [3.16, 6.411, 14.561], [10.002, 8.165, 18.306], [1.082, 5.007, 16.137], [2.649, 2.688, 18.84], [4.047, 1.228, 16.01], [6.777, 9.915, 11.688], [9.308, 3.573, 14.346], [0.603, 3.703, 14.599], [1.276, 6.834, 11.952], [4.649, 6.306, 12.662]]}, "structure_after_r2SCAN": {"cell_angstrom": [10.5, 10.5, 29.0], "elements": "O Si O Si O O O O O O Si O Si O O O O Si O Si O O O Si O O Si O O O O Si Si Si O O Si O Si O O O O O O O Si Si Si O Si O Si Si O Si O O O O Si O Si Si O O O O O O Si O O Hf O O O O O O O Hf O O Hf O O Hf Hf Hf Hf O O O O O Hf O O O O O Hf O Hf Hf Hf O Hf O Hf Hf O O O Hf O Hf Hf O O O O Hf O O O O O O Hf O O Hf O O Hf O O Hf Hf O O O O O Ta O Gd O O O O Ta O Gd O O O O O O Ta O O Ta Gd Gd", "tags": "100011000101101101011011100110011111000111001110001001111000010000000100112112122211122211122211212112212121122112112112212212222112221121122211111111111111111111111111", "positions_angstrom": [[1.596, 3.445, 10.022], [8.499, 0.38, 6.389], [6.005, 5.307, 7.981], [9.253, 5.872, 6.924], [5.762, 1.763, 12.105], [6.954, 3.659, 9.838], [2.183, 1.842, 8.17], [8.112, 10.235, 7.832], [0.698, 2.908, 6.249], [6.371, 8.91, 9.16], [9.8, 2.844, 7.096], [0.37, 9.729, 12.661], [1.028, 2.039, 9.325], [5.594, 0.103, 7.363], [7.486, 1.72, 14.134], [9.338, 1.326, 12.252], [1.512, 9.627, 7.838], [6.719, 8.443, 10.657], [10.091, 1.973, 8.433], [9.213, 6.791, 9.817], [4.281, 3.952, 9.558], [7.318, 10.379, 5.377], [6.375, 0.917, 9.743], [3.076, 3.868, 10.625], [4.313, 10.233, 11.12], [7.854, 5.862, 6.092], [1.434, 7.113, 6.075], [3.108, 7.973, 12.326], [2.911, 8.38, 9.787], [1.994, 0.681, 5.809], [9.397, 4.352, 7.463], [1.073, 0.41, 16.211], [0.362, 0.772, 12.126], [8.524, 2.412, 13.151], [1.017, 8.165, 15.893], [5.265, 7.782, 11.092], [5.011, 2.874, 6.174], [5.503, 6.865, 5.874], [4.252, 7.87, 5.882], [0.154, 7.255, 10.274], [5.66, 9.912, 15.316], [0.876, 0.989, 10.579], [9.069, 6.907, 8.188], [4.816, 9.271, 5.166], [8.105, 7.687, 10.633], [3.079, 5.334, 11.306], [4.566, 2.529, 12.909], [2.5, 8.381, 8.23], [2.096, 2.129, 6.565], [8.59, 2.023, 6.367], [3.844, 8.676, 11.082], [5.71, 4.23, 5.593], [5.738, 3.947, 8.858], [7.596, 4.568, 11.026], [4.964, 3.93, 13.632], [5.801, 0.457, 11.194], [8.916, 5.288, 10.382], [1.685, 7.072, 7.694], [0.053, 6.23, 5.956], [9.991, 10.393, 6.083], [1.025, 9.971, 6.308], [3.435, 2.786, 11.776], [6.66, 10.376, 8.544], [6.28, 5.552, 6.38], [3.852, 8.416, 7.348], [5.303, 1.534, 5.292], [3.381, 3.003, 6.14], [5.571, 2.79, 7.719], [1.128, 8.597, 5.48], [8.069, 3.582, 12.193], [5.718, 0.02, 5.74], [2.946, 6.941, 5.389], [1.342, 2.017, 16.182], [10.344, 0.4, 19.469], [6.876, 8.179, 21.689], [7.358, -0.848, 17.532], [8.378, 8.698, 15.004], [6.874, 2.932, 21.69], [3.61, 4.343, 17.741], [8.626, 2.606, 23.501], [8.626, 7.857, 23.502], [5.124, 4.046, 21.984], [1.676, 6.985, 19.538], [1.581, -0.687, 19.876], [10.317, 5.764, 19.439], [10.375, 8.18, 21.685], [1.632, 0.164, 23.448], [8.624, 9.295, 21.975], [1.666, 6.202, 15.257], [3.376, 5.7, 19.308], [6.659, 5.59, 19.354], [10.378, 0.205, 21.494], [5.126, 0.164, 23.448], [3.372, 2.933, 21.691], [2.561, -0.113, 15.768], [5.043, 6.687, 19.148], [5.126, 9.294, 21.976], [5.238, 9.499, 19.884], [1.623, 2.604, 23.509], [1.218, 1.72, 13.185], [2.439, 6.555, 17.219], [6.875, 5.456, 21.499], [3.374, 6.71, 23.08], [8.706, 9.516, 19.798], [3.374, 1.457, 23.076], [1.532, 3.367, 17.893], [10.375, 1.459, 23.076], [6.877, 1.812, 17.832], [10.272, 8.782, 14.331], [1.621, 7.857, 23.503], [1.625, 4.044, 21.983], [6.637, 8.145, 15.749], [3.224, 9.043, 18.076], [3.378, 0.21, 21.488], [8.501, 1.479, 19.568], [8.413, 8.112, 18.354], [5.121, 2.604, 23.504], [6.731, 0.317, 19.308], [3.574, 0.102, 19.356], [10.378, 2.929, 21.69], [8.618, 0.167, 23.446], [1.615, 4.422, 19.71], [1.631, 5.416, 23.452], [1.624, 9.296, 21.975], [5.195, 1.521, 19.859], [3.38, 5.46, 21.496], [3.374, 8.184, 21.694], [10.375, 5.456, 21.499], [8.627, 5.416, 23.454], [7.07, 7.009, 17.344], [4.923, 2.712, 18.292], [6.873, 0.206, 21.49], [5.126, 7.853, 23.502], [6.876, 6.708, 23.08], [10.711, 2.186, 18.838], [8.621, 4.249, 19.895], [10.375, 6.712, 23.078], [6.859, 4.232, 17.864], [4.732, 0.519, 17.616], [6.873, 1.458, 23.074], [8.627, 4.045, 21.981], [5.125, 5.413, 23.458], [4.771, 2.551, 16.177], [1.406, 4.666, 13.488], [5.981, 6.664, 14.721], [5.074, 4.231, 19.859], [8.525, 2.998, 18.31], [0.589, -0.318, 17.612], [4.967, 4.794, 15.712], [10.303, 0.128, 15.245], [9.164, 2.324, 16.716], [0.385, 6.989, 13.791], [4.01, 1.449, 13.986], [1.644, 8.149, 17.9], [8.372, 6.709, 19.708], [7.998, 0.708, 15.913], [6.509, 5.562, 11.6], [10.133, 4.512, 17.947], [3.456, 6.033, 14.667], [10.208, 7.444, 18.083], [1.35, 4.371, 16.0], [2.913, 1.967, 18.601], [4.31, 0.684, 15.734], [6.808, 9.744, 11.664], [9.61, 3.19, 14.16], [0.916, 3.159, 14.412], [1.372, 6.592, 11.836], [4.782, 6.134, 12.702]]}, "run_times": ["melt and quench of 2 cells with the learned potential PET-MAD, 64 runs (168 atoms): 2,312 to 5,656 s each on 4 vCPUs (AMD EPYC, Intel Xeon).", "r²SCAN relaxation in VASP, 128 runs (168 atoms): 1,260 to 5,704 s each on 16 vCPUs (AMD EPYC, Intel Xeon).", "HSE06 single point in VASP, 4 runs (168 atoms): 2,047 to 4,325 s each on 16 vCPUs (AMD EPYC)."]}